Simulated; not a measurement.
{"formula": "Ba2Zn3AlSn4", "space_group": "P-4m2", "property": "orbital make-up of the electronic states", "method": {"name": "r²SCAN, with Löwdin's projections of the states", "program": "our DFT code", "known_error": "In our tests on 61 crystals, our DFT code and VASP agreed within 0.05 eV on a centre and 1 point on a share nine times in ten, but another choice of orbitals often changes a share by 10 to 60% of itself, and typically moves a centre by 0.1 eV, or by 0.3 for an early metal's d and 0.7 for a metal's p."}, "notes": ["Our DFT code projects the states on free atoms' orbitals, made orthogonal by Löwdin's method, and our own script averages over energy, so counts and shares are approximate.", "A shell's centre is the mean energy of the middle 80% of its filled states, over all its element's atoms, and its marks are the means around their 10% and 90% points. Its count includes its share of the bonds, so a formally empty shell has one too.", "In our tests against measurement (in arXiv:1505.05245 and arXiv:2007.11150), r²SCAN put the d states of Zn and Cd 1.6 to 3.2 eV too high.", "Energies are from the Fermi level, and states are counted down to −17 eV. A shell may have gaps between its marks, so its centre is a mean and needn't be a level. Weight in a distant band can pull a mark far out, and the centre too.", "Densities of states are of both spins, and are converged to about 5%, except beside narrow peaks and in dips. Those at the Fermi level are averaged over about 0.1 eV, so beside a steep edge they take in its tail.", "The rest of the states lies in shells that aren't named, such as most elements' outer s, or in no orbital, as between the atoms. Most metals' empty p shells aren't projected on, so their neighbours' counts and shares take in part of that weight.", "The empty d shell of Ba is projected on for the shares, and not for the counts.", "The d shell of Ba is wide enough to take in part of the neighbours' states, so its weight at the Fermi level can be too high.", "These states are calculated without spin–orbit coupling, which would split Ba 5p and Sn 5p."], "structure": {"cell": {"a": 4.812, "c": 11.227}, "sites": [["Ba", "2g", 0, 0.5, 0.248], ["Zn", "1a", 0, 0, 0], ["Zn", "2g", 0, 0.5, 0.6305], ["Al", "1b", 0.5, 0.5, 0], ["Sn", "1c", 0.5, 0.5, 0.5], ["Sn", "1d", 0, 0, 0.5], ["Sn", "2g", 0, 0.5, 0.8704]], "relaxed_in": "r²SCAN", "starting_structure": "a calculated one from the Alexandria database"}, "values": {"filled_shells": {"Ba 5p": {"electrons_per_atom": 6.0, "centre_eV": -14.16, "lower_mark_eV": -14.3, "upper_mark_eV": -13.7}, "Zn 3d": {"electrons_per_atom": 10.0, "centre_eV": -7.75, "lower_mark_eV": -8.1, "upper_mark_eV": -7.5}, "Al 3p": {"electrons_per_atom": 2.2, "centre_eV": -4.1, "lower_mark_eV": -9.0, "upper_mark_eV": -1.3}, "Sn 5s": {"electrons_per_atom": 1.6, "centre_eV": -7.53, "lower_mark_eV": -9.6, "upper_mark_eV": -3.2}, "Sn 5p": {"electrons_per_atom": 3.6, "centre_eV": -2.76, "lower_mark_eV": -6.6, "upper_mark_eV": -0.8}}, "states_at_the_fermi_level_per_eV_per_atom": 0.19, "mean_states_per_eV_per_atom_in_ranges_from_the_fermi_level": {"−1.5 to 0 eV": 0.34, "−0.3 to 0 eV": 0.25, "0 to 0.3 eV": 0.19, "0 to 1.5 eV": 0.41}, "shares_at_the_fermi_level_percent": {"Sn 5p": 50, "Ba 5d": 17, "Sn 5s": 8, "Al 3p": 6, "Zn 3d": 1, "the rest": 18}, "states_at_the_fermi_level_per_eV_per_atom_of_its_element": {"Ba 5d": 0.16, "Zn 3d": 0.006, "Al 3p": 0.12, "Sn 5s": 0.04, "Sn 5p": 0.24}}, "ground_state": {"method": "r²SCAN", "program": "our DFT code", "energy_above_hull_meV_per_atom": 8, "magnetic_order": "none"}, "notes_on_the_results": {"notes": ["Within 1.5 eV of the Fermi level the density of states, per eV and atom and averaged over about 0.1 eV, is highest (0.67) at +1.15 eV. Within 1.5 eV of the Fermi level it is lowest (0.17) at +0.05 eV."]}, "run_times": {"this_property": ["Our DFT code, r²SCAN single point with density of states, 2 runs (10 atoms, 256 k-points, 1,176-point k-mesh for the density of states): 35 s each on 16 vCPUs (AMD EPYC).", "Of these, the runs added for the analysis of the shells (methods run: r²SCAN) used 9.3 vCPU-minutes.", "Of these, the runs added for the analysis of the Fermi level (methods run: r²SCAN) used 9.3 vCPU-minutes.", "A calculation may also rest on runs that weren't added for it."]}}